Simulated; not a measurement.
{"formula": "GaAl2(PO4)3", "space_group": "C2", "property": "electronic permittivity and Born charges", "method": {"name": "HSE06 perturbation theory, with the ions held, on the structure from r²SCAN", "program": "dft", "known_error": "In our tests of HSE06 on 19 crystals without moments, the electronic permittivity was typically 2% from the measured one, and at worst 35% too low."}, "notes": ["The indices and the reflectance, at normal incidence, hold well below the gap and above the vibrations, and the polarisability is by Clausius and Mossotti's relation. A single permittivity is a mean over directions, and the single index and the reflectance follow from the mean electronic permittivity. The principal indices are listed lowest first, and the birefringence is their spread.", "Tensors have x along a and y in the plane of a and b, and a Born tensor is that of the atom at its site's listed position, with a row for each direction of the field. An element's sites are numbered in the structure's order.", "The structure's stability wasn't tested in HSE06.", "The remaining notes are on the crystal's structure and ground state.", "The gap in r²SCAN is typically 20 to 30% too narrow, by our tests."], "structure": {"cell": {"a": 8.539, "b": 4.942, "c": 10.993, "beta": 90.58}, "sites": [["Ga", "2a", 0, 0.0021, 0], ["Al", "4c", 0.2304, 0.6976, 0.3329], ["P", "2b", 0, 0.0005, 0.5], ["P", "4c", 0.2292, 0.6994, 0.8322], ["O", "4c", 0.06, 0.8204, 0.3974], ["O", "4c", 0.0674, 0.7994, 0.8721], ["O", "4c", 0.1304, 0.1819, 0.55], ["O", "4c", 0.1589, 0.212, 0.0578], ["O", "4c", 0.2068, 0.3771, 0.2699], ["O", "4c", 0.2108, 0.4106, 0.7849]], "relaxed_in": "r²SCAN", "starting_structure": "a calculated one from the Materials Project"}, "values": {"electronic_permittivity": 2.36, "refractive_index": 1.54, "principal_refractive_indices": [1.529, 1.539, 1.544], "birefringence": 0.015, "reflectance_below_the_gap": 0.045, "electronic_polarisability_Å3_per_formula_unit": 17.3, "electronic_permittivity_tensor": [[2.37, 0, 0], [0, 2.34, 0], [0, 0, 2.38]], "born_charges_e": [{"site": "Ga", "mean": 2.93, "tensor": [[3.26, 0, -0.32], [0, 2.63, 0], [0.26, 0, 2.91]]}, {"site": "Al", "mean": 2.95, "tensor": [[2.74, -0.28, 0.14], [-0.28, 3.04, -0.26], [-0.12, 0.24, 3.08]]}, {"site": "P1", "mean": 3.62, "tensor": [[3.78, 0, -0.26], [0, 3.29, 0], [0.24, 0, 3.8]]}, {"site": "P2", "mean": 3.6, "tensor": [[3.53, -0.17, 0.29], [-0.38, 3.61, -0.38], [-0.29, 0.27, 3.66]]}, {"site": "O1", "mean": -1.65, "tensor": [[-1.67, 0.51, 0.57], [0.46, -1.43, -0.51], [0.57, -0.6, -1.84]]}, {"site": "O2", "mean": -1.64, "tensor": [[-2.1, 0.56, 0.54], [0.63, -1.31, -0.35], [0.61, -0.41, -1.5]]}, {"site": "O3", "mean": -1.64, "tensor": [[-1.95, -0.53, -0.61], [-0.56, -1.36, -0.34], [-0.66, -0.29, -1.61]]}, {"site": "O4", "mean": -1.61, "tensor": [[-1.9, -0.29, -0.83], [-0.46, -1.18, -0.32], [-0.73, -0.13, -1.76]]}, {"site": "O5", "mean": -1.64, "tensor": [[-1.12, 0.13, 0.16], [0.17, -2.01, -0.76], [0.27, -0.77, -1.81]]}, {"site": "O6", "mean": -1.65, "tensor": [[-1.06, 0.02, 0.03], [0.07, -2.32, -0.7], [0.11, -0.73, -1.57]]}]}, "ground_state": {"method": "r²SCAN", "program": "dft", "energy_above_hull_meV_per_atom": 0, "magnetic_order": "none"}, "run_times": {"this_property": ["HSE06 single point (18 atoms, 16 k-points): 15 s on 16 vCPUs (Intel Xeon).", "HSE06 DFPT permittivity and Born charges with their ground state (18 atoms, 16 k-points, further k-points of its own for the field's response): 28 s on 16 vCPUs (AMD EPYC).", "Together these used 11 vCPU-minutes."]}}